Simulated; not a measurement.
{"formula": "Mn(SeO3)2", "space_group": "P2_1/c", "property": "Bader charges", "method": {"name": "r²SCAN+U (U = 1.7 eV on Mn), with Bader's analysis of the density", "program": "our DFT code", "known_error": "In our tests on over 100 crystals, our DFT code's and VASP's mean charges of an element differed by 0.01 e in the median, and by about 0.3 e at most, in perchlorates, where our DFT code's match a calculation with all the electrons."}, "notes": ["A Bader charge is not an oxidation state: in a salt it's usually smaller, and in an alloy it also counts how the atoms share the space.", "Our own script averages the atoms' charges, and gives any maximum of the density on a bond between two like atoms of a non-metal or metalloid to those atoms.", "The remaining notes are on the crystal's structure and ground state.", "In our tests on oxides, the gap in r²SCAN with a U missed measured ones by 0.5 eV on average, and was about as often too wide as too narrow.", "r²SCAN+U can choose the wrong magnetic order, or give one to a crystal that really has none."], "values": {"mean_charges_e": {"Mn": 2.05, "Se": 2.13, "O": -1.05}, "mean_basin_volumes_Å3": {"Mn": 6.6, "Se": 15.3, "O": 14.7}}, "structure": {"cell": {"a": 5.076, "b": 6.805, "c": 8.816, "beta": 124.25}, "sites": [["Mn", "2a", 0, 0, 0], ["Se", "4e", 0.3132, 0.1735, 0.7993], ["O", "4e", 0.1948, 0.086, 0.2452], ["O", "4e", 0.2863, 0.7175, 0.5857], ["O", "4e", 0.2923, 0.1605, 0.9882]], "relaxed_in": "r²SCAN+U (U = 1.7 eV on Mn)", "starting_structure": "a calculated one from the Materials Project"}, "ground_state": {"method": "r²SCAN+U", "program": "our DFT code", "energy_above_hull_meV_per_atom": 0, "magnetic_order": "ferromagnetic"}, "run_times": {"this_property": ["Our DFT code, r²SCAN+U single point with Bader charges (18 atoms, 192 k-points, spin-polarised): 29 s on 16 vCPUs (AMD EPYC)."]}}